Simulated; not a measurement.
{"material": "amorphous Mg₀.₆Ta₀.₄O₁.₆ on GaN", "family": "amorphous insulators on GaN and silicon carbide", "design": {"channel": "GaN", "host": "Mg", "guest": "Ta", "share": 0.4, "nitrogen": 0}, "what": "one periodic stack of amorphous Mg₀.₆Ta₀.₄O₁.₆ and GaN(0001), with two interfaces", "formula": "Ga120Mg27Ta18H18N120O81", "method": "Quenched from the melt with the learned potential PET-MAD, and partly relaxed in r²SCAN with the channel's inner planes held. The barriers use this stack's line-up, HSE06 edges for the channel, and dielectric-dependent PBE0 edges for the vibrating glass. The channel is two mirrored halves, whose backs are capped with hydrogen and face each other across a gap.", "check_against_measurements": {"summary": "Barriers for holes were compared with 18 photoemission values from three groups, mostly of simple oxides on GaN. A change of insulator within one group's values was 0.63 eV off, against 1.03 eV for predicting no change, but among the metal oxides alone it was hardly better than predicting no change. Barriers for electrons failed the same check (1.6 eV off, no better than no change), and oxynitrides, the interface's own dipole and the other properties are unchecked.", "properties": {"barrier for holes": {"bar": "missed, with an error in a change of 0.63 eV, where 0.5 was allowed and predicting no change gives 1.03", "least_change_taken_as_resolved": "0.65 eV"}}, "failed": {"barrier for electrons": "an error in a change of 1.63 eV, against a bar of 0.50 and 1.60 for predicting no change"}}, "known_limit": "Against 12 measured cases on GaN and SiC, ten of this method's conduction edges were within about 0.8 eV, as often high as low. MgO's was about 3 eV too low, and that of an oxide of Al and Ti 1.5 eV too high. So a change in the barrier for electrons between insulators was no better than predicting none.", "caveats": ["By our own rule, a cell is partly crystallised if its cations' strongest Bragg peak is over half a perfect crystal's. Glassy ones have 0.15 to 0.4 of it, and some lie between.", "The hybrid's gaps of these glasses can miss those of real films by about 2 eV either way. Silica's is 9.9 eV against a measured 8.9 (Afanas'ev and Stesmans, 2000), and MgO's barriers on GaN are 2.3 eV for holes and 0.1 for electrons, against a measured 1.2 and 2.8 (Supardan and colleagues, 2019)."], "why_null": "On GaN, this method put the conduction edge about 3 eV too low for MgO, and 1.5 eV too high for an oxide of Al and Ti, so it gives no barrier for electrons for insulators like those.", "against_photoemission": "This very pair wasn't compared. In the check's MgO on GaN, the insulator's conduction edge over the channel's valence edge is 2.91 eV below one group's measured value, and the barrier for holes is 1.12 eV above one group's measured value. This design may miss by another amount.", "quench_ps": 14.4, "partly_crystallised": false, "strongest_bragg_peak_of_the_cations": 0.281, "barriers_ev": {"electrons": null, "holes": 1.487}, "r2scan_gap_at_one_k_point_ev": 2.187, "largest_force_left_ev_angstrom": 0.064, "structure_from_learned_potential": {"lattice_angstrom": [[9.567, 5.524, 0.0], [-9.567, 5.524, 0.0], [0.0, 0.0, 46.228]], "sites_fractional": [["Ga", 0.9986, 0.4985, 0.604], ["Ga", 0.1573, 0.8305, 0.6087], ["Ga", 0.001, 0.0072, 0.6073], ["Ga", 0.1663, 0.3335, 0.6072], ["Ga", 0.3333, 0.6744, 0.6043], ["Ga", 0.3385, 0.1686, 0.6079], ["Ga", 0.5006, 0.5063, 0.6062], ["Ga", 0.6691, 0.8368, 0.6041], ["Ga", 0.4985, 0.999, 0.6078], ["Ga", 0.668, 0.3361, 0.6079], ["Ga", 0.8296, 0.6629, 0.6039], ["Ga", 0.8361, 0.1731, 0.6064], ["N", 0.1633, 0.6698, 0.5928], ["N", 0.3285, 0.9951, 0.5946], ["N", 0.1729, 0.1699, 0.5935], ["N", 0.3309, 0.5032, 0.5934], ["N", 0.5024, 0.8372, 0.5921], ["N", 0.5024, 0.3388, 0.5939], ["N", 0.6658, 0.6696, 0.5912], ["N", 0.8347, 0.0055, 0.5925], ["N", 0.6646, 0.1671, 0.5936], ["N", 0.8313, 0.4979, 0.5915], ["N", 0.9961, 0.8366, 0.5939], ["N", 0.0027, 0.3335, 0.5918], ["Ga", 0.166, 0.6676, 0.5504], ["Ga", 0.3325, 0.999, 0.5516], ["Ga", 0.1681, 0.1673, 0.5511], ["Ga", 0.3327, 0.4998, 0.5508], ["Ga", 0.5007, 0.8345, 0.5501], ["Ga", 0.5007, 0.334, 0.5512], ["Ga", 0.6661, 0.6667, 0.5497], ["Ga", 0.8341, 0.0012, 0.5505], ["Ga", 0.6664, 0.1667, 0.5512], ["Ga", 0.8322, 0.4988, 0.5499], ["Ga", 0.0002, 0.8344, 0.551], ["Ga", 0.0005, 0.3328, 0.5501], ["N", 0.0, 0.5, 0.5369], ["N", 0.1667, 0.8333, 0.5369], ["N", 0.0, 0.0, 0.5369], ["N", 0.1667, 0.3333, 0.5369], ["N", 0.3333, 0.6667, 0.5369], ["N", 0.3333, 0.1667, 0.5369], ["N", 0.5, 0.5, 0.5369], ["N", 0.6667, 0.8333, 0.5369], ["N", 0.5, 0.0, 0.5369], ["N", 0.6667, 0.3333, 0.5369], ["N", 0.8333, 0.6667, 0.5369], ["N", 0.8333, 0.1667, 0.5369], ["Ga", 0.0, 0.5, 0.4946], ["Ga", 0.1667, 0.8333, 0.4946], ["Ga", 0.0, 0.0, 0.4946], ["Ga", 0.1667, 0.3333, 0.4946], ["Ga", 0.3333, 0.6667, 0.4946], ["Ga", 0.3333, 0.1667, 0.4946], ["Ga", 0.5, 0.5, 0.4946], ["Ga", 0.6667, 0.8333, 0.4946], ["Ga", 0.5, 0.0, 0.4946], ["Ga", 0.6667, 0.3333, 0.4946], ["Ga", 0.8333, 0.6667, 0.4946], ["Ga", 0.8333, 0.1667, 0.4946], ["N", 0.1667, 0.6667, 0.4807], ["N", 0.3333, 1.0, 0.4807], ["N", 0.1667, 0.1667, 0.4807], ["N", 0.3333, 0.5, 0.4807], ["N", 0.5, 0.8333, 0.4807], ["N", 0.5, 0.3333, 0.4807], ["N", 0.6667, 0.6667, 0.4807], ["N", 0.8333, 1.0, 0.4807], ["N", 0.6667, 0.1667, 0.4807], ["N", 0.8333, 0.5, 0.4807], ["N", 0.0, 0.8333, 0.4807], ["N", 1.0, 0.3333, 0.4807], ["Ga", 0.1667, 0.6667, 0.4384], ["Ga", 0.3333, 1.0, 0.4384], ["Ga", 0.1667, 0.1667, 0.4384], ["Ga", 0.3333, 0.5, 0.4384], ["Ga", 0.5, 0.8333, 0.4384], ["Ga", 0.5, 0.3333, 0.4384], ["Ga", 0.6667, 0.6667, 0.4384], ["Ga", 0.8333, 1.0, 0.4384], ["Ga", 0.6667, 0.1667, 0.4384], ["Ga", 0.8333, 0.5, 0.4384], ["Ga", 0.0, 0.8333, 0.4384], ["Ga", 1.0, 0.3333, 0.4384], ["N", 0.0, 0.5, 0.4245], ["N", 0.1667, 0.8333, 0.4245], ["N", 0.0, 0.0, 0.4245], ["N", 0.1667, 0.3333, 0.4245], ["N", 0.3333, 0.6667, 0.4245], ["N", 0.3333, 0.1667, 0.4245], ["N", 0.5, 0.5, 0.4245], ["N", 0.6667, 0.8333, 0.4245], ["N", 0.5, 0.0, 0.4245], ["N", 0.6667, 0.3333, 0.4245], ["N", 0.8333, 0.6667, 0.4245], ["N", 0.8333, 0.1667, 0.4245], ["Ga", 0.0, 0.5, 0.3822], ["Ga", 0.1667, 0.8333, 0.3822], ["Ga", 0.0, 0.0, 0.3822], ["Ga", 0.1667, 0.3333, 0.3822], ["Ga", 0.3333, 0.6667, 0.3822], ["Ga", 0.3333, 0.1667, 0.3822], ["Ga", 0.5, 0.5, 0.3822], ["Ga", 0.6667, 0.8333, 0.3822], ["Ga", 0.5, 0.0, 0.3822], ["Ga", 0.6667, 0.3333, 0.3822], ["Ga", 0.8333, 0.6667, 0.3822], ["Ga", 0.8333, 0.1667, 0.3822], ["N", 0.1667, 0.6667, 0.3684], ["N", 0.3333, 1.0, 0.3684], ["N", 0.1667, 0.1667, 0.3684], ["N", 0.3333, 0.5, 0.3684], ["N", 0.5, 0.8333, 0.3684], ["N", 0.5, 0.3333, 0.3684], ["N", 0.6667, 0.6667, 0.3684], ["N", 0.8333, 1.0, 0.3684], ["N", 0.6667, 0.1667, 0.3684], ["N", 0.8333, 0.5, 0.3684], ["N", 0.0, 0.8333, 0.3684], ["N", 1.0, 0.3333, 0.3684], ["H", 0.3333, 1.0, 0.3463], ["H", 0.1667, 0.1667, 0.3463], ["H", 0.3333, 0.5, 0.3463], ["H", 0.5, 0.8333, 0.3463], ["H", 0.6667, 0.6667, 0.3463], ["H", 0.6667, 0.1667, 0.3463], ["H", 0.8333, 0.5, 0.3463], ["H", 0.0, 0.8333, 0.3463], ["H", 1.0, 0.3333, 0.3463], ["Ga", 0.0053, 0.5014, 0.9992], ["Ga", 0.165, 0.8312, 0.9998], ["Ga", 0.9996, 0.9986, 0.0], ["Ga", 0.1658, 0.3343, 0.9994], ["Ga", 0.3363, 0.6674, 0.9993], ["Ga", 0.33, 0.1625, 0.0007], ["Ga", 0.5027, 0.5037, 0.9994], ["Ga", 0.668, 0.8332, 0.9994], ["Ga", 0.4958, 0.999, 0.9998], ["Ga", 0.6671, 0.3337, 0.0068], ["Ga", 0.8346, 0.6689, 0.9973], ["Ga", 0.837, 0.1651, 0.9996], ["N", 0.169, 0.6674, 0.0139], ["N", 0.3305, 0.9977, 0.0144], ["N", 0.1659, 0.1665, 0.0139], ["N", 0.3347, 0.5015, 0.0138], ["N", 0.5018, 0.8352, 0.0134], ["N", 0.4985, 0.3318, 0.014], ["N", 0.6691, 0.6678, 0.0138], ["N", 0.8325, 0.9984, 0.0145], ["N", 0.6672, 0.1653, 0.0131], ["N", 0.8362, 0.501, 0.0128], ["N", 0.0002, 0.8314, 0.0139], ["N", 0.9991, 0.334, 0.014], ["Ga", 0.1676, 0.6672, 0.0559], ["Ga", 0.3325, 0.9992, 0.0563], ["Ga", 0.1659, 0.1665, 0.056], ["Ga", 0.3333, 0.5004, 0.0558], ["Ga", 0.5004, 0.833, 0.0557], ["Ga", 0.4981, 0.3334, 0.0568], ["Ga", 0.6674, 0.6672, 0.0556], ["Ga", 0.8332, 0.9992, 0.0561], ["Ga", 0.667, 0.1647, 0.0565], ["Ga", 0.8361, 0.5027, 0.0562], ["Ga", 0.0001, 0.8332, 0.0557], ["Ga", 0.0003, 0.3336, 0.0559], ["N", 0.0, 0.5, 0.07], ["N", 0.1667, 0.8333, 0.07], ["N", 0.0, 0.0, 0.07], ["N", 0.1667, 0.3333, 0.07], ["N", 0.3333, 0.6667, 0.07], ["N", 0.3333, 0.1667, 0.07], ["N", 0.5, 0.5, 0.07], ["N", 0.6667, 0.8333, 0.07], ["N", 0.5, 0.0, 0.07], ["N", 0.6667, 0.3333, 0.07], ["N", 0.8333, 0.6667, 0.07], ["N", 0.8333, 0.1667, 0.07], ["Ga", 0.0, 0.5, 0.1124], ["Ga", 0.1667, 0.8333, 0.1124], ["Ga", 0.0, 0.0, 0.1124], ["Ga", 0.1667, 0.3333, 0.1124], ["Ga", 0.3333, 0.6667, 0.1124], ["Ga", 0.3333, 0.1667, 0.1124], ["Ga", 0.5, 0.5, 0.1124], ["Ga", 0.6667, 0.8333, 0.1124], ["Ga", 0.5, 0.0, 0.1124], ["Ga", 0.6667, 0.3333, 0.1124], ["Ga", 0.8333, 0.6667, 0.1124], ["Ga", 0.8333, 0.1667, 0.1124], ["N", 0.1667, 0.6667, 0.1262], ["N", 0.3333, 1.0, 0.1262], ["N", 0.1667, 0.1667, 0.1262], ["N", 0.3333, 0.5, 0.1262], ["N", 0.5, 0.8333, 0.1262], ["N", 0.5, 0.3333, 0.1262], ["N", 0.6667, 0.6667, 0.1262], ["N", 0.8333, 1.0, 0.1262], ["N", 0.6667, 0.1667, 0.1262], ["N", 0.8333, 0.5, 0.1262], ["N", 0.0, 0.8333, 0.1262], ["N", 1.0, 0.3333, 0.1262], ["Ga", 0.1667, 0.6667, 0.1685], ["Ga", 0.3333, 1.0, 0.1685], ["Ga", 0.1667, 0.1667, 0.1685], ["Ga", 0.3333, 0.5, 0.1685], ["Ga", 0.5, 0.8333, 0.1685], ["Ga", 0.5, 0.3333, 0.1685], ["Ga", 0.6667, 0.6667, 0.1685], ["Ga", 0.8333, 1.0, 0.1685], ["Ga", 0.6667, 0.1667, 0.1685], ["Ga", 0.8333, 0.5, 0.1685], ["Ga", 0.0, 0.8333, 0.1685], ["Ga", 1.0, 0.3333, 0.1685], ["N", 0.0, 0.5, 0.1824], ["N", 0.1667, 0.8333, 0.1824], ["N", 0.0, 0.0, 0.1824], ["N", 0.1667, 0.3333, 0.1824], ["N", 0.3333, 0.6667, 0.1824], ["N", 0.3333, 0.1667, 0.1824], ["N", 0.5, 0.5, 0.1824], ["N", 0.6667, 0.8333, 0.1824], ["N", 0.5, 0.0, 0.1824], ["N", 0.6667, 0.3333, 0.1824], ["N", 0.8333, 0.6667, 0.1824], ["N", 0.8333, 0.1667, 0.1824], ["Ga", 0.0, 0.5, 0.2247], ["Ga", 0.1667, 0.8333, 0.2247], ["Ga", 0.0, 0.0, 0.2247], ["Ga", 0.1667, 0.3333, 0.2247], ["Ga", 0.3333, 0.6667, 0.2247], ["Ga", 0.3333, 0.1667, 0.2247], ["Ga", 0.5, 0.5, 0.2247], ["Ga", 0.6667, 0.8333, 0.2247], ["Ga", 0.5, 0.0, 0.2247], ["Ga", 0.6667, 0.3333, 0.2247], ["Ga", 0.8333, 0.6667, 0.2247], ["Ga", 0.8333, 0.1667, 0.2247], ["N", 0.1667, 0.6667, 0.2386], ["N", 0.3333, 1.0, 0.2386], ["N", 0.1667, 0.1667, 0.2386], ["N", 0.3333, 0.5, 0.2386], ["N", 0.5, 0.8333, 0.2386], ["N", 0.5, 0.3333, 0.2386], ["N", 0.6667, 0.6667, 0.2386], ["N", 0.8333, 1.0, 0.2386], ["N", 0.6667, 0.1667, 0.2386], ["N", 0.8333, 0.5, 0.2386], ["N", 0.0, 0.8333, 0.2386], ["N", 1.0, 0.3333, 0.2386], ["H", 0.3333, 1.0, 0.2606], ["H", 0.1667, 0.1667, 0.2606], ["H", 0.3333, 0.5, 0.2606], ["H", 0.5, 0.8333, 0.2606], ["H", 0.6667, 0.6667, 0.2606], ["H", 0.6667, 0.1667, 0.2606], ["H", 0.8333, 0.5, 0.2606], ["H", 0.0, 0.8333, 0.2606], ["H", 1.0, 0.3333, 0.2606], ["Ta", 0.6873, 0.6859, 0.6641], ["O", 0.3037, 0.1244, 0.7497], ["O", 0.335, 0.9626, 0.8557], ["O", 0.4479, 0.1346, 0.8088], ["Ta", 0.3613, 0.4827, 0.7809], ["O", 0.4073, 0.3539, 0.7956], ["O", 0.837, 0.4855, 0.8614], ["O", 0.4737, 0.0017, 0.9606], ["O", 0.69, 0.9924, 0.9137], ["O", 0.9057, 0.4979, 0.8066], ["Ta", 0.3388, 0.0224, 0.9339], ["Mg", 0.9606, 0.9596, 0.7136], ["O", 0.2973, 0.7487, 0.8038], ["O", 0.1711, 0.5403, 0.907], ["Mg", 0.9906, 0.8202, 0.9363], ["O", 0.9793, 0.1459, 0.9119], ["Mg", 0.3119, 0.2568, 0.721], ["O", 0.1675, 0.3432, 0.6477], ["Mg", 0.1684, 0.5845, 0.7265], ["O", 0.5027, 0.3078, 0.8599], ["O", 0.9679, 0.4713, 0.6425], ["O", 0.6126, 0.8367, 0.7496], ["O", 0.1797, 0.926, 0.8002], ["Mg", 0.28, 0.9566, 0.7294], ["O", 0.9401, 0.9623, 0.756], ["Mg", 0.5181, 0.8751, 0.9381], ["O", 0.3314, 0.6278, 0.7544], ["O", 0.4096, 0.4448, 0.7414], ["O", 0.1935, 0.2004, 0.8512], ["O", 0.8712, 0.0495, 0.8578], ["Mg", 0.6983, 0.0245, 0.7225], ["O", 0.3872, 0.1701, 0.6461], ["Mg", 0.8199, 0.1537, 0.8894], ["O", 0.1901, 0.7342, 0.6984], ["Ta", 0.8936, 0.6563, 0.8374], ["Mg", 0.0978, 0.2792, 0.8305], ["O", 0.8488, 0.0404, 0.6936], ["O", 0.1312, 0.173, 0.7012], ["O", 0.7747, 0.9295, 0.8004], ["Mg", 0.4781, 0.2426, 0.7738], ["O", 0.0116, 0.0564, 0.6455], ["O", 0.55, 0.8721, 0.6949], ["O", 0.8756, 0.6995, 0.7964], ["Mg", 0.5564, 0.6571, 0.836], ["O", 0.0015, 0.5654, 0.7482], ["O", 0.3345, 0.6986, 0.6441], ["Ta", 0.4511, 0.4217, 0.8812], ["O", 0.0417, 0.6766, 0.9076], ["O", 0.8736, 0.7949, 0.6836], ["O", 0.6729, 0.3128, 0.6484], ["Mg", 0.6932, 0.0099, 0.6648], ["O", 0.8994, 0.3463, 0.9037], ["Mg", 0.8319, 0.3324, 0.8334], ["O", 0.3439, 0.6965, 0.9591], ["O", 0.3997, 0.9089, 0.7526], ["Ta", 0.8412, 0.9954, 0.9358], ["O", 0.9751, 0.9735, 0.961], ["Ta", 0.902, 0.0993, 0.7788], ["Ta", 0.7168, 0.0068, 0.8343], ["Mg", 0.4854, 0.6651, 0.7227], ["O", 0.7252, 0.6522, 0.845], ["O", 0.5417, 0.951, 0.8059], ["O", 0.6026, 0.6133, 0.6995], ["O", 0.1718, 0.3376, 0.9606], ["Ta", 0.185, 0.6698, 0.9361], ["O", 0.3277, 0.8455, 0.9163], ["Mg", 0.7776, 0.7849, 0.7726], ["O", 0.6858, 0.8394, 0.645], ["O", 0.6719, 0.3792, 0.7599], ["O", 0.3856, 0.9947, 0.6926], ["O", 0.503, 0.548, 0.6454], ["Mg", 0.1527, 0.8426, 0.8784], ["O", 0.7785, 0.6145, 0.6422], ["Mg", 0.3353, 0.3383, 0.947], ["O", 0.3297, 0.1575, 0.9605], ["Ta", 0.4592, 0.8111, 0.7747], ["O", 0.3985, 0.5013, 0.8524], ["O", 0.1714, 0.9818, 0.9102], ["O", 0.0889, 0.8815, 0.7135], ["Ta", 0.0077, 0.5088, 0.8824], ["O", 0.3053, 0.3101, 0.9064], ["O", 0.4947, 0.2958, 0.7013], ["Mg", 0.6673, 0.6504, 0.9396], ["O", 0.5062, 0.4973, 0.9606], ["Mg", 0.5154, 0.1419, 0.8694], ["O", 0.161, 0.8243, 0.9589], ["O", 0.8907, 0.5399, 0.6911], ["Mg", 0.1386, 0.1384, 0.8911], ["O", 0.9945, 0.343, 0.6917], ["O", 0.6647, 0.836, 0.9588], ["O", 0.3314, 0.6219, 0.6961], ["Mg", 0.81, 0.8387, 0.8713], ["O", 0.86, 0.1911, 0.8101], ["O", 0.8486, 0.187, 0.6467], ["Ta", 0.0185, 0.741, 0.6845], ["O", 0.507, 0.9851, 0.648], ["O", 0.9809, 0.8264, 0.8579], ["Mg", 0.1291, 0.5691, 0.8186], ["Mg", 0.3227, 0.5215, 0.6611], ["O", 0.8376, 0.1563, 0.7487], ["O", 0.0434, 0.5165, 0.9596], ["Mg", 0.6116, 0.4762, 0.7272], ["Ta", 0.849, 0.5429, 0.7688], ["O", 0.8416, 0.8461, 0.9132], ["Ta", 0.8563, 0.3662, 0.6728], ["O", 0.201, 0.4486, 0.8007], ["O", 0.8561, 0.1563, 0.9606], ["O", 0.6885, 0.1489, 0.8548], ["Ta", 0.5105, 0.176, 0.6748], ["O", 0.0917, 0.182, 0.7888], ["O", 0.6239, 0.836, 0.8531], ["O", 0.0904, 0.6717, 0.85], ["O", 0.1074, 0.8016, 0.6486], ["O", 0.0331, 0.4067, 0.8498], ["Mg", 0.3555, 0.2339, 0.8302], ["Mg", 0.1338, 0.0371, 0.7749], ["Ta", 0.017, 0.1856, 0.6728], ["O", 0.5894, 0.5651, 0.9016], ["O", 0.8336, 0.6677, 0.9585], ["O", 0.7725, 0.6392, 0.7466], ["O", 0.4727, 0.1379, 0.9095], ["Ta", 0.3371, 0.9394, 0.8161], ["Mg", 0.0152, 0.3243, 0.9383], ["O", 0.5109, 0.6543, 0.7945], ["Ta", 0.3745, 0.8128, 0.6783], ["O", 0.6871, 0.1842, 0.6913]]}, "structure_after_r2scan": {"lattice_angstrom": [[9.567, 5.524, 0.0], [-9.567, 5.524, 0.0], [0.0, 0.0, 46.228]], "sites_fractional": [["Ga", 0.9997, 0.4986, 0.6045], ["Ga", 0.1588, 0.8308, 0.6089], ["Ga", 0.0019, 0.0066, 0.6077], ["Ga", 0.1672, 0.3331, 0.6075], ["Ga", 0.3343, 0.6742, 0.6047], ["Ga", 0.3394, 0.1678, 0.6081], ["Ga", 0.5019, 0.5058, 0.6065], ["Ga", 0.6702, 0.8364, 0.6051], ["Ga", 0.5003, 0.9988, 0.608], ["Ga", 0.6691, 0.336, 0.6078], ["Ga", 0.8308, 0.6629, 0.6044], ["Ga", 0.8371, 0.1724, 0.6067], ["N", 0.1646, 0.6697, 0.5929], ["N", 0.3302, 0.995, 0.5945], ["N", 0.1736, 0.1695, 0.5937], ["N", 0.3322, 0.503, 0.5935], ["N", 0.5038, 0.8367, 0.5923], ["N", 0.5033, 0.3384, 0.5939], ["N", 0.6671, 0.6696, 0.5916], ["N", 0.8355, 0.0049, 0.5928], ["N", 0.6661, 0.1671, 0.5936], ["N", 0.8327, 0.4983, 0.5916], ["N", 0.9972, 0.8364, 0.5939], ["N", 0.0036, 0.3334, 0.592], ["Ga", 0.1661, 0.6676, 0.5506], ["Ga", 0.3328, 0.9989, 0.5517], ["Ga", 0.1681, 0.1673, 0.5513], ["Ga", 0.3328, 0.4998, 0.551], ["Ga", 0.501, 0.8346, 0.5504], ["Ga", 0.5007, 0.334, 0.5513], ["Ga", 0.6664, 0.6669, 0.55], ["Ga", 0.834, 0.0011, 0.5508], ["Ga", 0.6666, 0.1666, 0.5513], ["Ga", 0.8325, 0.499, 0.5501], ["Ga", 0.0002, 0.8344, 0.5512], ["Ga", 0.0006, 0.3328, 0.5504], ["N", 0.0, 0.5, 0.5369], ["N", 0.1667, 0.8333, 0.5369], ["N", 0.0, 0.0, 0.5369], ["N", 0.1667, 0.3333, 0.5369], ["N", 0.3333, 0.6667, 0.5369], ["N", 0.3333, 0.1667, 0.5369], ["N", 0.5, 0.5, 0.5369], ["N", 0.6667, 0.8333, 0.5369], ["N", 0.5, 0.0, 0.5369], ["N", 0.6667, 0.3333, 0.5369], ["N", 0.8333, 0.6667, 0.5369], ["N", 0.8333, 0.1667, 0.5369], ["Ga", 0.0, 0.5, 0.4946], ["Ga", 0.1667, 0.8333, 0.4946], ["Ga", 0.0, 0.0, 0.4946], ["Ga", 0.1667, 0.3333, 0.4946], ["Ga", 0.3333, 0.6667, 0.4946], ["Ga", 0.3333, 0.1667, 0.4946], ["Ga", 0.5, 0.5, 0.4946], ["Ga", 0.6667, 0.8333, 0.4946], ["Ga", 0.5, 0.0, 0.4946], ["Ga", 0.6667, 0.3333, 0.4946], ["Ga", 0.8333, 0.6667, 0.4946], ["Ga", 0.8333, 0.1667, 0.4946], ["N", 0.1667, 0.6667, 0.4807], ["N", 0.3333, 1.0, 0.4807], ["N", 0.1667, 0.1667, 0.4807], ["N", 0.3333, 0.5, 0.4807], ["N", 0.5, 0.8333, 0.4807], ["N", 0.5, 0.3333, 0.4807], ["N", 0.6667, 0.6667, 0.4807], ["N", 0.8333, 1.0, 0.4807], ["N", 0.6667, 0.1667, 0.4807], ["N", 0.8333, 0.5, 0.4807], ["N", 0.0, 0.8333, 0.4807], ["N", 1.0, 0.3333, 0.4807], ["Ga", 0.1667, 0.6667, 0.4384], ["Ga", 0.3333, 1.0, 0.4384], ["Ga", 0.1667, 0.1667, 0.4384], ["Ga", 0.3333, 0.5, 0.4384], ["Ga", 0.5, 0.8333, 0.4384], ["Ga", 0.5, 0.3333, 0.4384], ["Ga", 0.6667, 0.6667, 0.4384], ["Ga", 0.8333, 1.0, 0.4384], ["Ga", 0.6667, 0.1667, 0.4384], ["Ga", 0.8333, 0.5, 0.4384], ["Ga", 0.0, 0.8333, 0.4384], ["Ga", 1.0, 0.3333, 0.4384], ["N", 0.0, 0.5, 0.4245], ["N", 0.1667, 0.8333, 0.4245], ["N", 0.0, 0.0, 0.4245], ["N", 0.1667, 0.3333, 0.4245], ["N", 0.3333, 0.6667, 0.4245], ["N", 0.3333, 0.1667, 0.4245], ["N", 0.5, 0.5, 0.4245], ["N", 0.6667, 0.8333, 0.4245], ["N", 0.5, 0.0, 0.4245], ["N", 0.6667, 0.3333, 0.4245], ["N", 0.8333, 0.6667, 0.4245], ["N", 0.8333, 0.1667, 0.4245], ["Ga", 0.0, 0.5, 0.3822], ["Ga", 0.1667, 0.8333, 0.3822], ["Ga", 0.0, 0.0, 0.3822], ["Ga", 0.1667, 0.3333, 0.3822], ["Ga", 0.3333, 0.6667, 0.3822], ["Ga", 0.3333, 0.1667, 0.3822], ["Ga", 0.5, 0.5, 0.3822], ["Ga", 0.6667, 0.8333, 0.3822], ["Ga", 0.5, 0.0, 0.3822], ["Ga", 0.6667, 0.3333, 0.3822], ["Ga", 0.8333, 0.6667, 0.3822], ["Ga", 0.8333, 0.1667, 0.3822], ["N", 0.1667, 0.6667, 0.3684], ["N", 0.3333, 1.0, 0.3684], ["N", 0.1667, 0.1667, 0.3684], ["N", 0.3333, 0.5, 0.3684], ["N", 0.5, 0.8333, 0.3684], ["N", 0.5, 0.3333, 0.3684], ["N", 0.6667, 0.6667, 0.3684], ["N", 0.8333, 1.0, 0.3684], ["N", 0.6667, 0.1667, 0.3684], ["N", 0.8333, 0.5, 0.3684], ["N", 0.0, 0.8333, 0.3684], ["N", 1.0, 0.3333, 0.3684], ["H", 0.3333, 1.0, 0.3463], ["H", 0.1667, 0.1667, 0.3463], ["H", 0.3333, 0.5, 0.3463], ["H", 0.5, 0.8333, 0.3463], ["H", 0.6667, 0.6667, 0.3463], ["H", 0.6667, 0.1667, 0.3463], ["H", 0.8333, 0.5, 0.3463], ["H", 0.0, 0.8333, 0.3463], ["H", 1.0, 0.3333, 0.3463], ["Ga", 0.0039, 0.4998, 0.9998], ["Ga", 0.1638, 0.8297, 0.9998], ["Ga", 0.9983, 0.9968, 1.0], ["Ga", 0.165, 0.3329, 0.9994], ["Ga", 0.3351, 0.6661, 0.9997], ["Ga", 0.3293, 0.1604, 0.0005], ["Ga", 0.5012, 0.502, 0.9996], ["Ga", 0.6668, 0.8319, 0.9997], ["Ga", 0.4944, 0.9975, 0.9998], ["Ga", 0.6663, 0.3328, 0.0064], ["Ga", 0.8332, 0.6672, 0.9979], ["Ga", 0.836, 0.163, 0.9998], ["N", 0.1684, 0.6664, 0.0141], ["N", 0.3295, 0.9963, 0.0144], ["N", 0.1653, 0.1648, 0.0137], ["N", 0.3334, 0.5002, 0.0139], ["N", 0.5007, 0.8342, 0.0136], ["N", 0.4975, 0.33, 0.014], ["N", 0.6676, 0.6664, 0.0139], ["N", 0.8321, 0.9969, 0.0146], ["N", 0.6663, 0.1641, 0.0129], ["N", 0.8354, 0.4997, 0.0132], ["N", 0.9996, 0.8305, 0.014], ["N", 0.9983, 0.3321, 0.0141], ["Ga", 0.1676, 0.6672, 0.0559], ["Ga", 0.3323, 0.9991, 0.0562], ["Ga", 0.1658, 0.1663, 0.0558], ["Ga", 0.3331, 0.5003, 0.0557], ["Ga", 0.5002, 0.8329, 0.0557], ["Ga", 0.498, 0.3332, 0.0566], ["Ga", 0.6672, 0.6671, 0.0557], ["Ga", 0.8332, 0.999, 0.0561], ["Ga", 0.6668, 0.1646, 0.0563], ["Ga", 0.8357, 0.5023, 0.0562], ["Ga", 0.0001, 0.8332, 0.0557], ["Ga", 0.0002, 0.3333, 0.0559], ["N", 0.0, 0.5, 0.07], ["N", 0.1667, 0.8333, 0.07], ["N", 0.0, 0.0, 0.07], ["N", 0.1667, 0.3333, 0.07], ["N", 0.3333, 0.6667, 0.07], ["N", 0.3333, 0.1667, 0.07], ["N", 0.5, 0.5, 0.07], ["N", 0.6667, 0.8333, 0.07], ["N", 0.5, 0.0, 0.07], ["N", 0.6667, 0.3333, 0.07], ["N", 0.8333, 0.6667, 0.07], ["N", 0.8333, 0.1667, 0.07], ["Ga", 0.0, 0.5, 0.1124], ["Ga", 0.1667, 0.8333, 0.1124], ["Ga", 0.0, 0.0, 0.1124], ["Ga", 0.1667, 0.3333, 0.1124], ["Ga", 0.3333, 0.6667, 0.1124], ["Ga", 0.3333, 0.1667, 0.1124], ["Ga", 0.5, 0.5, 0.1124], ["Ga", 0.6667, 0.8333, 0.1124], ["Ga", 0.5, 0.0, 0.1124], ["Ga", 0.6667, 0.3333, 0.1124], ["Ga", 0.8333, 0.6667, 0.1124], ["Ga", 0.8333, 0.1667, 0.1124], ["N", 0.1667, 0.6667, 0.1262], ["N", 0.3333, 1.0, 0.1262], ["N", 0.1667, 0.1667, 0.1262], ["N", 0.3333, 0.5, 0.1262], ["N", 0.5, 0.8333, 0.1262], ["N", 0.5, 0.3333, 0.1262], ["N", 0.6667, 0.6667, 0.1262], ["N", 0.8333, 1.0, 0.1262], ["N", 0.6667, 0.1667, 0.1262], ["N", 0.8333, 0.5, 0.1262], ["N", 0.0, 0.8333, 0.1262], ["N", 1.0, 0.3333, 0.1262], ["Ga", 0.1667, 0.6667, 0.1685], ["Ga", 0.3333, 1.0, 0.1685], ["Ga", 0.1667, 0.1667, 0.1685], ["Ga", 0.3333, 0.5, 0.1685], ["Ga", 0.5, 0.8333, 0.1685], ["Ga", 0.5, 0.3333, 0.1685], ["Ga", 0.6667, 0.6667, 0.1685], ["Ga", 0.8333, 1.0, 0.1685], ["Ga", 0.6667, 0.1667, 0.1685], ["Ga", 0.8333, 0.5, 0.1685], ["Ga", 0.0, 0.8333, 0.1685], ["Ga", 1.0, 0.3333, 0.1685], ["N", 0.0, 0.5, 0.1824], ["N", 0.1667, 0.8333, 0.1824], ["N", 0.0, 0.0, 0.1824], ["N", 0.1667, 0.3333, 0.1824], ["N", 0.3333, 0.6667, 0.1824], ["N", 0.3333, 0.1667, 0.1824], ["N", 0.5, 0.5, 0.1824], ["N", 0.6667, 0.8333, 0.1824], ["N", 0.5, 0.0, 0.1824], ["N", 0.6667, 0.3333, 0.1824], ["N", 0.8333, 0.6667, 0.1824], ["N", 0.8333, 0.1667, 0.1824], ["Ga", 0.0, 0.5, 0.2247], ["Ga", 0.1667, 0.8333, 0.2247], ["Ga", 0.0, 0.0, 0.2247], ["Ga", 0.1667, 0.3333, 0.2247], ["Ga", 0.3333, 0.6667, 0.2247], ["Ga", 0.3333, 0.1667, 0.2247], ["Ga", 0.5, 0.5, 0.2247], ["Ga", 0.6667, 0.8333, 0.2247], ["Ga", 0.5, 0.0, 0.2247], ["Ga", 0.6667, 0.3333, 0.2247], ["Ga", 0.8333, 0.6667, 0.2247], ["Ga", 0.8333, 0.1667, 0.2247], ["N", 0.1667, 0.6667, 0.2386], ["N", 0.3333, 1.0, 0.2386], ["N", 0.1667, 0.1667, 0.2386], ["N", 0.3333, 0.5, 0.2386], ["N", 0.5, 0.8333, 0.2386], ["N", 0.5, 0.3333, 0.2386], ["N", 0.6667, 0.6667, 0.2386], ["N", 0.8333, 1.0, 0.2386], ["N", 0.6667, 0.1667, 0.2386], ["N", 0.8333, 0.5, 0.2386], ["N", 0.0, 0.8333, 0.2386], ["N", 1.0, 0.3333, 0.2386], ["H", 0.3333, 1.0, 0.2606], ["H", 0.1667, 0.1667, 0.2606], ["H", 0.3333, 0.5, 0.2606], ["H", 0.5, 0.8333, 0.2606], ["H", 0.6667, 0.6667, 0.2606], ["H", 0.6667, 0.1667, 0.2606], ["H", 0.8333, 0.5, 0.2606], ["H", 0.0, 0.8333, 0.2606], ["H", 1.0, 0.3333, 0.2606], ["Ta", 0.69, 0.6855, 0.6649], ["O", 0.3187, 0.118, 0.7481], ["O", 0.3308, 0.9573, 0.8543], ["O", 0.4639, 0.1276, 0.8081], ["Ta", 0.3208, 0.4386, 0.7808], ["O", 0.3881, 0.3272, 0.7965], ["O", 0.8242, 0.4735, 0.8622], ["O", 0.469, 0.996, 0.9606], ["O", 0.6855, 0.9868, 0.9137], ["O", 0.9022, 0.4913, 0.8076], ["Ta", 0.3361, 0.0166, 0.9333], ["Mg", 0.971, 0.9592, 0.7128], ["O", 0.284, 0.7384, 0.8041], ["O", 0.1592, 0.5312, 0.9079], ["Mg", 0.9862, 0.8129, 0.9364], ["O", 0.9753, 0.1401, 0.9118], ["Mg", 0.3189, 0.2502, 0.7202], ["O", 0.1701, 0.3421, 0.648], ["Mg", 0.1637, 0.5751, 0.7256], ["O", 0.4931, 0.2902, 0.859], ["O", 0.9726, 0.474, 0.643], ["O", 0.6026, 0.8038, 0.7514], ["O", 0.191, 0.9459, 0.8], ["Mg", 0.2843, 0.9446, 0.7292], ["O", 0.9509, 0.9682, 0.7556], ["Mg", 0.5135, 0.8697, 0.938], ["O", 0.3066, 0.591, 0.755], ["O", 0.4139, 0.4313, 0.7416], ["O", 0.1782, 0.1803, 0.8505], ["O", 0.8609, 0.032, 0.8592], ["Mg", 0.693, 0.9829, 0.7258], ["O", 0.3876, 0.1679, 0.6462], ["Mg", 0.8148, 0.1457, 0.8887], ["O", 0.1903, 0.7268, 0.6975], ["Ta", 0.8828, 0.6443, 0.8376], ["Mg", 0.096, 0.2858, 0.8369], ["O", 0.8536, 0.039, 0.695], ["O", 0.1358, 0.17, 0.7009], ["O", 0.7975, 0.9407, 0.7989], ["Mg", 0.4836, 0.2394, 0.774], ["O", 0.0124, 0.0531, 0.646], ["O", 0.5559, 0.8723, 0.6951], ["O", 0.8791, 0.6969, 0.7967], ["Mg", 0.5389, 0.6347, 0.8348], ["O", 0.003, 0.5587, 0.7487], ["O", 0.3377, 0.6967, 0.6445], ["Ta", 0.4516, 0.4084, 0.8814], ["O", 0.0326, 0.6706, 0.9091], ["O", 0.8756, 0.7923, 0.6847], ["O", 0.6764, 0.314, 0.6478], ["Mg", 0.6976, 0.0137, 0.6665], ["O", 0.8851, 0.3358, 0.9059], ["Mg", 0.831, 0.3236, 0.833], ["O", 0.3398, 0.6913, 0.9595], ["O", 0.3859, 0.872, 0.7513], ["Ta", 0.8369, 0.9899, 0.9358], ["O", 0.971, 0.968, 0.961], ["Ta", 0.9231, 0.1164, 0.7765], ["Ta", 0.7212, 0.994, 0.8323], ["Mg", 0.4724, 0.6284, 0.7253], ["O", 0.71, 0.6318, 0.844], ["O", 0.5373, 0.9274, 0.8044], ["O", 0.6054, 0.6075, 0.6999], ["O", 0.1693, 0.333, 0.9606], ["Ta", 0.1809, 0.6641, 0.9366], ["O", 0.324, 0.8383, 0.9164], ["Mg", 0.7899, 0.7887, 0.7718], ["O", 0.6886, 0.8397, 0.6459], ["O", 0.6749, 0.3776, 0.7608], ["O", 0.3894, 0.9902, 0.6926], ["O", 0.5062, 0.5471, 0.6457], ["Mg", 0.1448, 0.8344, 0.8776], ["O", 0.7845, 0.6173, 0.6429], ["Mg", 0.3328, 0.3334, 0.9467], ["O", 0.3279, 0.152, 0.9602], ["Ta", 0.442, 0.7769, 0.7756], ["O", 0.3887, 0.4899, 0.8557], ["O", 0.1671, 0.9733, 0.91], ["O", 0.0932, 0.8762, 0.7135], ["Ta", 0.989, 0.4998, 0.8846], ["O", 0.3043, 0.2961, 0.9063], ["O", 0.5015, 0.2918, 0.7008], ["Mg", 0.6657, 0.6426, 0.9394], ["O", 0.5029, 0.4931, 0.9609], ["Mg", 0.5163, 0.1312, 0.8683], ["O", 0.1582, 0.8205, 0.9591], ["O", 0.8905, 0.5358, 0.6918], ["Mg", 0.1329, 0.1263, 0.8913], ["O", 0.998, 0.3421, 0.692], ["O", 0.6617, 0.8345, 0.9593], ["O", 0.338, 0.6208, 0.6968], ["Mg", 0.7948, 0.8205, 0.8718], ["O", 0.8942, 0.1964, 0.8114], ["O", 0.8528, 0.1859, 0.6471], ["Ta", 0.0205, 0.7372, 0.6842], ["O", 0.5125, 0.9862, 0.6481], ["O", 0.9659, 0.8117, 0.8589], ["Mg", 0.1212, 0.5625, 0.8206], ["Mg", 0.3261, 0.5202, 0.6615], ["O", 0.8146, 0.1376, 0.7507], ["O", 0.0401, 0.5126, 0.9605], ["Mg", 0.6169, 0.4705, 0.7274], ["Ta", 0.8521, 0.5407, 0.769], ["O", 0.8321, 0.8355, 0.9139], ["Ta", 0.8582, 0.3648, 0.6729], ["O", 0.1897, 0.4367, 0.8066], ["O", 0.8544, 0.1507, 0.9609], ["O", 0.69, 0.1385, 0.8524], ["Ta", 0.5137, 0.1721, 0.6741], ["O", 0.1249, 0.2263, 0.7721], ["O", 0.6215, 0.8214, 0.85], ["O", 0.0793, 0.6616, 0.8517], ["O", 0.1107, 0.8028, 0.6486], ["O", 0.0209, 0.3985, 0.8534], ["Mg", 0.3408, 0.2051, 0.8306], ["Mg", 0.1505, 0.0505, 0.7713], ["Ta", 0.02, 0.184, 0.6731], ["O", 0.5916, 0.5491, 0.9022], ["O", 0.8307, 0.6632, 0.9593], ["O", 0.7799, 0.6383, 0.7466], ["O", 0.4706, 0.1287, 0.9086], ["Ta", 0.34, 0.9354, 0.8147], ["Mg", 0.0116, 0.3191, 0.9384], ["O", 0.4732, 0.6168, 0.795], ["Ta", 0.3796, 0.8097, 0.6789], ["O", 0.6916, 0.1881, 0.69]]}, "definitions": "The barrier for holes is the channel's valence edge less the insulator's, and that for electrons is the insulator's conduction edge less the channel's. By our own rule, the glass's valence edge passes over one filled level for every 20 anions, which in oxides usually puts it 0.2 to 0.7 eV under the highest, and with nitrogen can put it further. Its conduction edge passes over up to as many empty levels that are spread over fewer than ten atoms.", "run_times": ["r²SCAN and HSE06 on the channel's crystal (4 atoms): 11 s on 16 vCPUs (Intel Xeon).", "melt, quench and vibrations of the glass with PET-MAD, 6 runs (117 atoms): 2,294 to 2,632 s each on 4 vCPUs (AMD EPYC).", "r²SCAN relaxation of the glass in the DFT code, 6 runs (117 atoms): 145 to 915 s each on 16 vCPUs (AMD EPYC, Intel Xeon).", "levels of the glass in the DFT code, once with HSE06 and twice with dielectric-dependent PBE0, 6 runs (117 atoms): 263 to 670 s each on 16 vCPUs (AMD EPYC, Intel Xeon).", "melt and quench of the insulator on the channel with PET-MAD, 10 runs (294 atoms): 1,460 to 2,778 s each on 16 vCPUs (AMD EPYC).", "r²SCAN relaxation of the stack in the DFT code, 10 runs (384 atoms): 321 to 833 s each on 16 vCPUs (AMD EPYC, Intel Xeon)."]}